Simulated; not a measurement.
{"material": "monolayer MoSi₂N₄ on W(111)", "family": "contacts to monolayer semiconductors", "design": {"channel": "MoSi2N4", "contact": "W", "face": "(111)"}, "system": "monolayer MoSi₂N₄ on W(111)", "channel": "MoSi₂N₄", "contact": "W", "contact_structure": "bcc", "contact_face": "(111)", "method": "One unstrained sheet on a slab of the contact, relaxed in r²SCAN+rVV10 by our DFT code, with 0.1 eV of Gaussian smearing, from a structure that the learned potential PET-MAD had chosen and relaxed. The free sheet's HSE06 band edges, with spin–orbit shifts from r²SCAN in VASP, are placed by the electrostatic potential at the sheet's innermost atoms. The values are the cells' weighted mean.", "check_against_measurements": {"summary": "Against published spectra of 18 monolayers on clean conductors (such as those of Bruix et al.), hole barriers were 0.20 eV off (root mean square, and 0.64 at worst), and the change from one channel to another 0.13 eV off, while three monolayer transistors' electron barriers (Xing et al. and Liu et al.) were 0.16 to 0.63 eV under the calculated ones. The change from one contact to another is much less sure: in those spectra it was 0.23 eV off, no better than predicting no change (0.20), and in devices, mostly of thicker flakes that were calculated as one sheet, it was 0.34 eV off against 0.42, a gain that rests on one laboratory's series, with only 5 of 14 large calculated changes measured at half their size or more. One more measured contact gave no result, as its relaxation didn't settle. A later comparison, with one spectrum each of MoSSe, WSSe, PtTe₂, phosphorene, arsenene and PbI₂ (such as that of Sakano et al.), was worse: their hole barriers were 0.38 eV off (0.73 for phosphorene), and a change of channel 0.41 eV, against 0.73 for predicting none. Beyond those, only the dichalcogenides of Mo and W, PtSe₂, InSe and GaSe were compared. The other properties, the metallic compounds and most of the other contacts weren't.", "properties": {"electron barrier": {"bar": "missed, with an error of 0.23 eV in a change of contact in spectra, against 0.20 for predicting no change, though it met the bar in devices and, over all the spectra, for a change of channel", "least_change_taken_as_resolved": "0.45 eV"}, "hole barrier": {"bar": "missed, with an error of 0.23 eV in a change of contact in spectra, against 0.20 for predicting no change, though it met the bar in devices and, over all the spectra, for a change of channel", "least_change_taken_as_resolved": "0.45 eV"}}, "failed": {"a barrier's change between two contacts, against spectra": "an error in a change of 0.23 eV, against a bar of 0.40 and 0.20 for predicting no change, though it beat that against devices"}}, "limits": "This is an ideal, clean and static contact to an undoped sheet, unlike a metal that is evaporated straight onto one. The free sheet's edges are moved rigidly, which leaves out the contact's screening of the gap and the mixing of their states. Barriers read from transistors can be far lower. Only pure Fe, Co and Ni have spin, and no charge density wave is looked for. The sheet can shift one thin slab's work function by up to about 0.3 eV.", "definitions": "The electron barrier is the sheet's conduction edge less the Fermi level, and the hole barrier the Fermi level less its valence edge. The spacing is between the two facing planes of atoms. The work of separation parts the two without letting either relax.", "free_sheet": {"structure": "MoSi₂N₄ type (α₁)", "lattice_A": [2.889, 2.889], "ionisation_energy_eV": 5.873, "electron_affinity_eV": 3.496}, "values": {"electron_barrier_eV": 0.041, "hole_barrier_eV": 2.336, "work_function_of_slab_underside_eV": 4.327, "vacuum_level_change_on_adding_sheet_eV": -0.805, "rigid_work_of_separation_J_per_m2": 0.507, "spacing_between_outer_planes_A": 2.8}, "cells": [{"contact_thickness": "9 planes", "contact_strains": [-0.0128, -0.0128], "area_A2": 50.61, "weight": 0.5, "values": {"electron_barrier_eV": 0.035, "hole_barrier_eV": 2.342, "work_function_of_slab_underside_eV": 4.34, "vacuum_level_change_on_adding_sheet_eV": -0.825, "rigid_work_of_separation_J_per_m2": 0.52, "spacing_between_outer_planes_A": 2.746}, "largest_force_eV_per_A": 0.014, "structure_from_learned_potential": {"cell_A": [[-1.445, 7.507, 0.0], [-5.779, -5.004, 0.0], [0.0, 0.0, 30.371]], "symbols": ["Mo", "N", "Si", "N", "N", "Si", "N", "Mo", "N", "Si", "N", "N", "Si", "N", "Mo", "N", "Si", "N", "N", "Si", "N", "Mo", "N", "Si", "N", "N", "Si", "N", "Mo", "N", "Si", "N", "N", "Si", "N", "Mo", "N", "Si", "N", "N", "Si", "N", "Mo", "N", "Si", "N", "N", "Si", "N", "W", "W", "W", "W", "W", "W", "W", "W", "W", "W", "W", "W", "W", "W", "W", "W", "W", "W", "W", "W", "W", "W", "W", "W", "W", "W", "W"], "positions_A": [[-5.304, 4.175, 19.886], [-5.303, 5.846, 21.134], [-5.305, 5.843, 22.87], [-3.86, 5.008, 23.371], [-5.296, 5.849, 18.623], [-5.288, 5.824, 16.941], [-3.851, 4.992, 16.385], [-6.751, 6.676, 19.874], [-6.748, 8.342, 21.129], [-6.75, 8.344, 22.866], [-5.304, 7.512, 23.369], [-6.731, 8.339, 18.596], [-6.759, 8.343, 16.896], [-5.314, 7.473, 16.283], [-3.855, 6.685, 19.868], [-3.86, 8.346, 21.122], [-3.861, 8.344, 22.862], [-2.417, 7.511, 23.37], [-3.86, 8.347, 18.532], [-3.857, 8.347, 16.822], [-2.372, 7.522, 16.283], [-5.3, 9.172, 19.868], [-5.305, 10.845, 21.134], [-5.305, 10.846, 22.87], [-3.86, 10.012, 23.369], [-5.305, 10.84, 18.622], [-5.327, 10.847, 16.94], [-3.886, 10.045, 16.281], [-0.968, 6.676, 19.874], [-0.975, 8.347, 21.134], [-0.972, 8.345, 22.87], [0.473, 7.51, 23.371], [-0.978, 8.352, 18.623], [-0.957, 8.37, 16.941], [0.456, 7.515, 16.384], [-2.424, 9.18, 19.868], [-2.42, 10.848, 21.129], [-2.416, 10.846, 22.866], [-0.971, 10.014, 23.372], [-2.431, 10.837, 18.596], [-2.41, 10.86, 16.896], [-0.955, 10.03, 16.386], [-3.86, 11.685, 19.874], [-3.859, 13.354, 21.129], [-3.861, 13.349, 22.866], [-2.416, 12.515, 23.369], [-3.863, 13.371, 18.596], [-3.849, 13.342, 16.896], [-2.413, 12.517, 16.39], [-0.064, -0.025, 14.008], [-2.839, 3.299, 14.007], [-4.328, -0.764, 14.007], [-4.812, 1.682, 13.168], [-0.472, 2.489, 13.167], [-1.941, -1.672, 13.166], [-2.408, 0.834, 12.347], [-3.852, -3.336, 12.347], [-0.963, 5.004, 12.347], [-1.445, 7.507, 11.397], [-2.889, 3.336, 11.397], [-4.334, -0.834, 11.397], [-4.816, 1.668, 10.469], [-0.482, 2.502, 10.469], [-1.926, -1.668, 10.469], [-2.408, 0.834, 9.526], [-3.852, -3.336, 9.526], [-0.963, 5.004, 9.526], [-1.445, 7.507, 8.573], [-2.889, 3.336, 8.573], [-4.334, -0.834, 8.573], [-4.816, 1.668, 7.746], [-0.482, 2.502, 7.746], [-3.371, 5.838, 7.746], [-2.408, 0.834, 7.0], [-3.852, -3.336, 7.0], [-0.963, 5.004, 7.0]]}, "structure_after_dft": {"cell_A": [[-1.445, 7.507, 0.0], [-5.779, -5.004, 0.0], [0.0, 0.0, 30.371]], "symbols": ["Mo", "N", "Si", "N", "N", "Si", "N", "Mo", "N", "Si", "N", "N", "Si", "N", "Mo", "N", "Si", "N", "N", "Si", "N", "Mo", "N", "Si", "N", "N", "Si", "N", "Mo", "N", "Si", "N", "N", "Si", "N", "Mo", "N", "Si", "N", "N", "Si", "N", "Mo", "N", "Si", "N", "N", "Si", "N", "W", "W", "W", "W", "W", "W", "W", "W", "W", "W", "W", "W", "W", "W", "W", "W", "W", "W", "W", "W", "W", "W", "W", "W", "W", "W", "W"], "positions_A": [[-5.321, 4.157, 19.996], [-5.319, 5.828, 21.232], [-5.32, 5.826, 22.966], [-3.876, 4.99, 23.461], [-5.318, 5.829, 18.755], [-5.314, 5.812, 17.038], [-3.876, 4.98, 16.548], [-6.768, 6.657, 19.987], [-6.763, 8.325, 21.228], [-6.765, 8.327, 22.963], [-5.32, 7.494, 23.46], [-6.757, 8.319, 18.736], [-6.771, 8.324, 17.002], [-5.328, 7.468, 16.46], [-3.873, 6.663, 19.982], [-3.876, 8.327, 21.225], [-3.876, 8.327, 22.961], [-2.433, 7.493, 23.46], [-3.877, 8.327, 18.702], [-3.876, 8.327, 16.959], [-2.408, 7.5, 16.464], [-5.319, 9.156, 19.982], [-5.32, 10.826, 21.232], [-5.321, 10.829, 22.966], [-3.876, 9.994, 23.46], [-5.319, 10.824, 18.755], [-5.336, 10.829, 17.036], [-3.894, 10.013, 16.462], [-0.984, 6.658, 19.987], [-0.99, 8.328, 21.232], [-0.988, 8.327, 22.966], [0.457, 7.493, 23.461], [-0.992, 8.327, 18.756], [-0.981, 8.339, 17.039], [0.447, 7.497, 16.548], [-2.437, 9.162, 19.982], [-2.434, 10.828, 21.229], [-2.432, 10.829, 22.964], [-0.987, 9.996, 23.461], [-2.443, 10.826, 18.736], [-2.431, 10.834, 17.003], [-0.979, 10.0, 16.55], [-3.877, 11.666, 19.986], [-3.876, 13.334, 21.229], [-3.876, 13.332, 22.964], [-2.432, 12.498, 23.459], [-3.874, 13.343, 18.736], [-3.873, 13.328, 17.002], [-2.432, 12.497, 16.528], [-0.027, -0.008, 13.761], [-2.869, 3.316, 13.763], [-4.326, -0.806, 13.763], [-4.818, 1.672, 12.997], [-0.477, 2.503, 12.998], [-1.929, -1.672, 12.996], [-2.408, 0.834, 12.222], [-3.852, -3.336, 12.222], [-0.963, 5.004, 12.222], [-1.445, 7.507, 11.213], [-2.889, 3.336, 11.213], [-4.334, -0.834, 11.213], [-4.816, 1.668, 10.304], [-0.482, 2.502, 10.304], [-1.926, -1.668, 10.304], [-2.408, 0.834, 9.375], [-3.852, -3.336, 9.375], [-0.963, 5.004, 9.375], [-1.445, 7.507, 8.379], [-2.889, 3.336, 8.379], [-4.334, -0.834, 8.379], [-4.816, 1.668, 7.604], [-0.482, 2.502, 7.604], [-3.371, 5.838, 7.604], [-2.408, 0.834, 6.855], [-3.852, -3.336, 6.855], [-0.963, 5.004, 6.855]]}}, {"contact_thickness": "10 planes", "contact_strains": [-0.0128, -0.0128], "area_A2": 50.61, "weight": 0.5, "values": {"electron_barrier_eV": 0.048, "hole_barrier_eV": 2.329, "work_function_of_slab_underside_eV": 4.315, "vacuum_level_change_on_adding_sheet_eV": -0.784, "rigid_work_of_separation_J_per_m2": 0.493, "spacing_between_outer_planes_A": 2.853}, "largest_force_eV_per_A": 0.006, "structure_from_learned_potential": {"cell_A": [[-1.445, 7.507, 0.0], [-5.779, -5.004, 0.0], [0.0, 0.0, 31.282]], "symbols": ["Mo", "N", "Si", "N", "N", "Si", "N", "Mo", "N", "Si", "N", "N", "Si", "N", "Mo", "N", "Si", "N", "N", "Si", "N", "Mo", "N", "Si", "N", "N", "Si", "N", "Mo", "N", "Si", "N", "N", "Si", "N", "Mo", "N", "Si", "N", "N", "Si", "N", "Mo", "N", "Si", "N", "N", "Si", "N", "W", "W", "W", "W", "W", "W", "W", "W", "W", "W", "W", "W", "W", "W", "W", "W", "W", "W", "W", "W", "W", "W", "W", "W", "W", "W", "W", "W", "W", "W"], "positions_A": [[-5.301, 4.174, 20.797], [-5.3, 5.845, 22.044], [-5.3, 5.842, 23.78], [-3.855, 5.007, 24.282], [-5.293, 5.847, 19.532], [-5.284, 5.823, 17.85], [-3.847, 4.991, 17.293], [-6.748, 6.674, 20.784], [-6.744, 8.342, 22.039], [-6.745, 8.343, 23.776], [-5.3, 7.511, 24.28], [-6.728, 8.339, 19.507], [-6.755, 8.342, 17.806], [-5.31, 7.473, 17.195], [-3.852, 6.684, 20.778], [-3.857, 8.345, 22.032], [-3.856, 8.343, 23.772], [-2.413, 7.51, 24.28], [-3.857, 8.346, 19.444], [-3.854, 8.345, 17.735], [-2.369, 7.52, 17.195], [-5.296, 9.171, 20.778], [-5.301, 10.844, 22.044], [-5.301, 10.844, 23.78], [-3.855, 10.01, 24.28], [-5.302, 10.839, 19.532], [-5.323, 10.845, 17.85], [-3.882, 10.042, 17.194], [-0.964, 6.675, 20.784], [-0.971, 8.346, 22.044], [-0.968, 8.344, 23.78], [0.477, 7.509, 24.282], [-0.975, 8.351, 19.533], [-0.954, 8.368, 17.851], [0.46, 7.514, 17.293], [-2.42, 9.179, 20.778], [-2.416, 10.847, 22.039], [-2.412, 10.845, 23.776], [-0.967, 10.013, 24.282], [-2.427, 10.836, 19.506], [-2.406, 10.858, 17.806], [-0.952, 10.029, 17.294], [-3.856, 11.684, 20.784], [-3.855, 13.353, 22.04], [-3.856, 13.348, 23.776], [-2.411, 12.514, 24.279], [-3.86, 13.37, 19.507], [-3.846, 13.341, 17.807], [-2.409, 12.515, 17.3], [-0.059, -0.025, 14.916], [-2.842, 3.303, 14.916], [-4.331, -0.769, 14.915], [-4.812, 1.682, 14.08], [-0.472, 2.489, 14.079], [-1.941, -1.671, 14.079], [-2.408, 0.834, 13.26], [-3.852, -3.336, 13.26], [-0.963, 5.004, 13.26], [-1.445, 7.507, 12.319], [-2.889, 3.336, 12.319], [-4.334, -0.834, 12.319], [-4.816, 1.668, 11.386], [-0.482, 2.502, 11.386], [-1.926, -1.668, 11.386], [-2.408, 0.834, 10.449], [-3.852, -3.336, 10.449], [-0.963, 5.004, 10.449], [-1.445, 7.507, 9.526], [-2.889, 3.336, 9.526], [-4.334, -0.834, 9.526], [-4.816, 1.668, 8.547], [-0.482, 2.502, 8.547], [-3.371, 5.838, 8.547], [-2.408, 0.834, 7.736], [-3.852, -3.336, 7.736], [-0.963, 5.004, 7.736], [-1.445, 7.507, 7.0], [-2.889, 3.336, 7.0], [-4.334, -0.834, 7.0]]}, "structure_after_dft": {"cell_A": [[-1.445, 7.507, 0.0], [-5.779, -5.004, 0.0], [0.0, 0.0, 31.282]], "symbols": ["Mo", "N", "Si", "N", "N", "Si", "N", "Mo", "N", "Si", "N", "N", "Si", "N", "Mo", "N", "Si", "N", "N", "Si", "N", "Mo", "N", "Si", "N", "N", "Si", "N", "Mo", "N", "Si", "N", "N", "Si", "N", "Mo", "N", "Si", "N", "N", "Si", "N", "Mo", "N", "Si", "N", "N", "Si", "N", "W", "W", "W", "W", "W", "W", "W", "W", "W", "W", "W", "W", "W", "W", "W", "W", "W", "W", "W", "W", "W", "W", "W", "W", "W", "W", "W", "W", "W", "W"], "positions_A": [[-5.316, 4.156, 20.936], [-5.315, 5.826, 22.174], [-5.316, 5.824, 23.908], [-3.872, 4.989, 24.404], [-5.315, 5.828, 19.694], [-5.312, 5.814, 17.973], [-3.871, 4.982, 17.485], [-6.763, 6.656, 20.93], [-6.76, 8.324, 22.172], [-6.761, 8.326, 23.907], [-5.316, 7.492, 24.403], [-6.754, 8.319, 19.68], [-6.766, 8.324, 17.947], [-5.322, 7.473, 17.413], [-3.87, 6.661, 20.925], [-3.872, 8.326, 22.169], [-3.872, 8.326, 23.905], [-2.428, 7.492, 24.403], [-3.872, 8.326, 19.653], [-3.872, 8.326, 17.912], [-2.409, 7.496, 17.417], [-5.315, 9.156, 20.925], [-5.315, 10.826, 22.174], [-5.316, 10.828, 23.908], [-3.872, 9.993, 24.403], [-5.314, 10.824, 19.694], [-5.327, 10.828, 17.972], [-3.884, 10.008, 17.415], [-0.98, 6.657, 20.93], [-0.985, 8.326, 22.174], [-0.983, 8.326, 23.908], [0.462, 7.492, 24.404], [-0.987, 8.325, 19.695], [-0.978, 8.335, 17.974], [0.454, 7.494, 17.485], [-2.432, 9.16, 20.926], [-2.43, 10.827, 22.172], [-2.428, 10.828, 23.907], [-0.983, 9.994, 24.404], [-2.436, 10.825, 19.681], [-2.426, 10.832, 17.948], [-0.977, 9.998, 17.486], [-3.872, 11.664, 20.93], [-3.872, 13.332, 22.172], [-3.872, 13.33, 23.907], [-2.427, 12.496, 24.402], [-3.87, 13.339, 19.68], [-3.868, 13.327, 17.947], [-2.428, 12.496, 17.47], [-0.024, -0.003, 14.599], [-2.875, 3.317, 14.6], [-4.324, -0.811, 14.601], [-4.821, 1.674, 13.853], [-0.474, 2.504, 13.853], [-1.929, -1.676, 13.852], [-2.408, 0.834, 13.127], [-3.852, -3.336, 13.127], [-0.963, 5.004, 13.127], [-1.445, 7.507, 12.063], [-2.889, 3.336, 12.063], [-4.334, -0.834, 12.063], [-4.816, 1.668, 11.202], [-0.482, 2.502, 11.202], [-1.926, -1.668, 11.202], [-2.408, 0.834, 10.197], [-3.852, -3.336, 10.197], [-0.963, 5.004, 10.197], [-1.445, 7.507, 9.33], [-2.889, 3.336, 9.33], [-4.334, -0.834, 9.33], [-4.816, 1.668, 8.257], [-0.482, 2.502, 8.257], [-3.371, 5.838, 8.257], [-2.408, 0.834, 7.545], [-3.852, -3.336, 7.545], [-0.963, 5.004, 7.545], [-1.445, 7.507, 6.807], [-2.889, 3.336, 6.807], [-4.334, -0.834, 6.807]]}}], "notes_on_the_results": {"notes": ["in the slab's own method the sheet's conduction edge lies at −0.03 eV from the Fermi level, so with 0.1 eV of smearing electrons enter that band and hold the Fermi level there; the electron barrier uses HSE06's edge with its spin–orbit shift, which lies at +0.07 eV from that one"]}, "run_times": ["starting structure from the learned potential PET-MAD, 2 runs (76 to 79 atoms): 61 s each on 16 vCPUs (AMD EPYC).", "r²SCAN+rVV10 relaxation in our DFT code, 2 runs (76 to 79 atoms): 515 to 706 s each on 16 vCPUs (AMD EPYC).", "r²SCAN+rVV10 single point in our DFT code, 2 runs (76 to 79 atoms): 100 to 115 s each on 60 vCPUs (AMD EPYC).", "r²SCAN+rVV10 single points on the whole and its two parts in our DFT code, 2 runs (76 to 79 atoms): 199 to 344 s each on 16 vCPUs (AMD EPYC, Intel Xeon)."]}